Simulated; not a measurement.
{"formula": "Gd2Zn(SO4)2(TeO3)2", "space_group": "P-1", "property": "band gap and magnetic moments under pressure", "method": {"name": "r²SCAN, from cells of slightly less and more volume with the shape and atoms relaxed, at 0 K", "program": "dft", "known_error": "In our tests of r²SCAN on nine mostly stiff crystals without moments, the gap's dE/d ln V was on average 1.0 eV from the measured one and its dE/dP 7 meV per GPa, though a soft crystal's error per GPa can be many times that, and those tests say nothing of a magnet's slopes."}, "notes": ["The slopes leave out spin–orbit coupling, which can change them.", "The remaining notes are on the crystal's structure and ground state.", "The gap in r²SCAN is typically 20 to 30% too narrow, by our tests.", "With spin–orbit coupling a gap in r²SCAN is usually too narrow, so it needn't be nearer the real one than the gap without.", "r²SCAN can choose the wrong magnetic order, or give one to a crystal that really has none."], "caution": "The crystal's structure or ground state is in some doubt; see the notes after the results.", "values": {"gap_slope_with_pressure_meV_per_GPa": null, "gap_slope_with_log_volume_eV": null, "least_direct_gap_slope_with_log_volume_eV": null, "log_moment_slope_with_log_volume": null, "hydrostatic_bulk_modulus_GPa": null}, "structure": {"cell": {"a": 5.286, "b": 7.879, "c": 8.147, "alpha": 64.13, "beta": 73.21, "gamma": 85.59}, "sites": [["Gd", "2i", 0.0813, 0.2516, 0.5167], ["Zn", "1a", 0, 0, 0], ["Te", "2i", 0.4837, 0.7293, 0.1587], ["S", "2i", 0.2363, 0.7526, 0.7522], ["O", "2i", 0.1057, 0.5912, 0.7567], ["O", "2i", 0.1281, 0.7721, 0.9303], ["O", "2i", 0.1798, 0.9218, 0.589], ["O", "2i", 0.2503, 0.924, 0.1638], ["O", "2i", 0.253, 0.5627, 0.3921], ["O", "2i", 0.2801, 0.1923, 0.7512], ["O", "2i", 0.4764, 0.2688, 0.281]], "relaxed_in": "r²SCAN", "starting_structure": "a calculated one from the Materials Project"}, "ground_state": {"method": "r²SCAN", "program": "dft", "energy_above_hull_meV_per_atom": 0, "band_gap_eV": 4.35, "band_gap_with_spin_orbit_eV": 4.2, "magnetic_order": "ferromagnetic", "kind_of_order_is_decided_in_this_method": false}, "notes_on_the_results": {"notes": ["Under pressure the structure rearranges, with atoms moving by up to 0.13 Å, so the numbers that follow may be far off, and don't count as results. With 2% less and more volume (steps of 0.02 in ln V), and the shape and atoms relaxed, in the same magnetic order, the pressure changes by +1.01 and −0.80 GPa, which is a bulk modulus of 45.3 GPa. Each 1% of volume changes a by 0.35%, b by 0.20% and c by 0.28%, and the angles too. The r²SCAN gap changes by 0 meV when squeezed and by +3 meV when stretched, so dE/d ln V is 0.07 eV and dE/dP is −1.5 meV per GPa. The least direct gap changes by −6 meV when squeezed and by 0 meV when stretched, so its dE/d ln V is 0.16 eV and its dE/dP is −3.5 meV per GPa. The integral of the spin density's size, which is 0.67 μB per atom, changes by −0.01% when squeezed and by +0.01% when stretched, so d ln m/d ln V is 0.01. The net moment doesn't change.", "The remaining notes are on the crystal's structure and ground state.", "The magnetic order is undecided, since the lowest states are too close to rank with confidence."]}, "run_times": {"this_property": ["r²SCAN relaxation in a fixed cell, 11 runs (21 atoms, 140 k-points, spin-polarised): from 62 s to 2.5 min (both of those: 6 steps) on 16 vCPUs, summing to 18 min.", "r²SCAN single point with band energies, 3 runs (21 atoms, 140 k-points, bands at 67 k-points, spin-polarised): 35 to 41 s each on 16 vCPUs (AMD EPYC), summing to 1.9 min.", "Together these used 5.3 vCPU-hours."]}}